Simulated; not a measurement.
{"material": "BiAl₀.₂₅Sc₀.₇₅O₃/BaGeO₃ on DyScO₃(001)", "family": "junctions of perovskite oxides", "design": {"substrate": "DyScO3", "face": "001", "first": "BiAl0.25Sc0.75O3", "second": "BaGeO3"}, "method": "PAW at 520 eV. Each layer is relaxed in r²SCAN as a strained bulk crystal. Its band edges are those of a dielectric-dependent hybrid, which is PBE0 with its share of exact exchange set once to the inverse of the layer's electronic permittivity in r²SCAN. r²SCAN adds the shifts from a finer k-mesh and from spin–orbit coupling. The potentials at the atoms of an r²SCAN superlattice line up the two layers, whose middles are held while the interfaces relax, and the barriers are the mean of its two interfaces'.", "check_against_measurements": {"summary": "The barrier for holes was compared with five measured junctions (Schafranek et al., 2011; Treske et al., 2015; Baniecki et al., 2017; Kim et al., 2019; Hoffmann et al., 2026), which are too few for a verdict. Two of the five are photoemission values that their authors think 0.3 and 0.4 eV too small, and two more junctions were left out since laboratories disagree. Its mean error was 0.58 eV in a value, more than the measured values' mean size of 0.34 eV, and 0.43 eV in a change between two junctions, which beats predicting no change (0.73 eV) only through one of the five. Two barriers calculated as 1.1 eV were measured as 0.16 and 0.30 eV, and one calculated as −0.54 eV as 0.15 eV. HSE06, which hadn't been chosen beforehand, did better on the same five, with 0.37 eV in a value and 0.16 eV in a change. The barrier for electrons did worse than predicting no change, with a mean error of 1.2 eV on six junctions, whose values were derived from valence offsets and gaps, or from tunnelling fits that their authors call underestimates (Kim et al., 2017 and 2019; Cho et al., 2021). Alloys and the gaps are unchecked.", "properties": {"barrier for holes": {"bar": "missed, with too few cases, an error in a change of 0.43 eV, against a bar of 0.35 and 0.73 for predicting no change, and an error in a value of 0.58 eV, against a bar of 0.17", "least_change_taken_as_resolved": "0.75 eV"}}, "failed": {"barrier for electrons": "an error in a change of 0.83 eV, against a bar of 0.13 and 0.27 for predicting no change"}}, "no_result": "A layer has next to no gap in r²SCAN, so it has no permittivity to set the hybrid by.", "run_times": ["r²SCAN relaxation of a strained layer in the DFT code, 4 runs (20 atoms): 26 to 140 s each on 16 vCPUs (AMD EPYC, Intel Xeon).", "r²SCAN bands and permittivity of a strained layer in the DFT code (20 atoms): 113 s on 16 vCPUs (AMD EPYC).", "r²SCAN bands and permittivity of a strained layer in the DFT code, with no result: 11 s on 16 vCPUs (AMD EPYC).", "r²SCAN relaxation of the superlattice (120 atoms): 1,617 s on 16 vCPUs (Intel Xeon)."]}